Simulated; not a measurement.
{"formula": "W2RuB2", "space_group": "Immm", "property": "relaxed structure and formation energy", "method": {"name": "r²SCAN", "program": "our DFT code", "known_error": "On alloys and other crystals with few anions or none in our tests, it missed measured formation enthalpies by 0.05 eV per atom and volumes by 1.5% on average. Its competing phases and elements may have used any of our builds. Put on one zero, their energies agreed within 0.13 meV per atom in nine of ten, but about one magnetic run in fifty ended in another state."}, "notes": ["A learned potential took the relaxation's first steps, and DFT finished it. No distortion of lower symmetry was looked for, except any that an order of spins or orbitals brings, so the crystal may be unstable against one.", "The values with spin–orbit coupling rest on a further run, with no atom moved and the spins started along c. All the others leave it out. In our tests on six compounds, our DFT code and VASP differed by 0.01 eV per atom on average in the coupling's effect on the formation energy.", "The hull is built from a list of measured and predicted phases of these elements, in the same method. Most of those were relaxed by a learned potential and then loosely by DFT, which in a few left the potential's cell as it was.", "In our tests the cohesive energies of 22 transition metals missed by 0.4 eV per atom on average, and a compound carries its elements' errors in proportion.", "The states at the Fermi level are averaged over about 0.1 eV.", "The formation energy is relative to bcc W, hcp Ru and α-rhombohedral B."], "caution": "Some of these results are doubtful; see the notes after them.", "structure": {"cell": {"a": 3.118, "b": 4.808, "c": 7.432}, "sites": [["W", "4i", 0, 0, 0.304], ["Ru", "2b", 0, 0.5, 0.5], ["B", "4g", 0, 0.3154, 0]], "relaxed_in": "r²SCAN", "before_relaxation": {"source": "a calculated one from the Alexandria database", "space_group": "Immm", "cell": {"a": 3.135, "b": 4.838, "c": 7.501}, "sites": [["W", "4i", 0, 0, 0.3046], ["Ru", "2b", 0, 0.5, 0.5], ["B", "4g", 0, 0.316, 0]]}}, "values": {"formation_energy_eV_per_atom": -0.304, "energy_above_hull_meV_per_atom": 18, "cohesive_energy_eV_per_atom": 7.23, "band_gap_eV": 0.0, "states_at_fermi_level_per_eV_per_atom": 0.36, "unenhanced_sommerfeld_coefficient_mJ_per_K2_per_mol_of_atoms": 0.85, "density_g_per_cm3": 14.62, "volume_Å3_per_atom": 11.14, "magnetic_order": "antiferromagnetic", "kind_of_order_is_decided_in_this_method": true, "net_moment_μB_per_formula_unit": 0.0, "formation_energy_with_spin_orbit_eV_per_atom": -0.288, "band_gap_with_spin_orbit_eV": 0.0, "states_at_fermi_level_with_spin_orbit_per_eV_per_atom": 0.36, "dimensions_of_bonding": 3, "is_polar": false, "nearest_neighbours_Å": {"B–B": 1.78, "Ru–B": 2.17, "W–B": 2.31}, "neighbours": {"W": "6 B (4 at 2.31 and 2 at 2.72 Å), 4 Ru (2 at 2.74 and 2 at 2.81 Å) and 7 W (1 at 2.91, 4 at 2.98 and 2 at 3.12 Å)", "Ru": "4 B at 2.17 Å, 8 W (4 at 2.74 and 4 at 2.81 Å) and 2 Ru at 3.12 Å", "B": "1 B at 1.78 Å, 2 Ru at 2.17 Å and 6 W (4 at 2.31 and 2 at 2.72 Å)"}, "lowest_mixture_of_other_formulas": [{"formula": "WB", "space_group": "I4_1/amd", "share_of_atoms": 0.6, "formation_energy_eV_per_atom": -0.379, "structure_is_from": "the Materials Project"}, {"formula": "WRu2B", "space_group": "C2/m", "share_of_atoms": 0.4, "formation_energy_eV_per_atom": -0.222, "structure_is_from": "our own calculations"}], "energy_above_that_mixture_meV_per_atom": 13}, "notes_on_the_results": {"notes": ["The crystal lies 18 meV per atom above another structure of this formula, one built by analogy with a form of Mo₂RuB₂, in space group Pnnm. That structure has a formation energy of −0.321 eV per atom and 11.1 Å³ per atom, and is listed with 20 atoms in its primitive cell. On its own mesh of k-points, that structure's gap is zero in r²SCAN.", "The relaxed crystal is itself among the listed phases, one built by analogy with a form of W₂FeB₂.", "DFT often gives a metal weak moments that the real one lacks, so this one's may not be real."]}, "run_times": {"relaxation_and_ground_state": ["The learned potential PET-MAD, first guess at the structure, which DFT may not use (5 atoms): 12 s on 4 vCPUs (AMD EPYC).", "Our DFT code, r²SCAN single point, 6 runs: from 6 s (5 atoms, 576 k-points, light settings) to 28 s (5 atoms, 2,048 k-points, spin-polarised) on 4 vCPUs (AMD EPYC), summing to 91 s.", "Our DFT code, r²SCAN single point, 4 runs (10 atoms, spin-polarised): from 9 s (288 k-points, light settings) to 15 s (1,024 k-points) on 16 vCPUs (AMD EPYC), summing to 45 s.", "Our DFT code, r²SCAN relaxation, 3 runs (spin-polarised): from 11 s (5 atoms, 1,600 k-points, 4 steps) to 23 s (10 atoms, 1,024 k-points, 4 steps) on 16 vCPUs (AMD EPYC), summing to 49 s.", "Our DFT code, r²SCAN single point with band energies (10 atoms, 1,024 k-points, bands at 571 k-points, spin-polarised): 20 s on 16 vCPUs (AMD EPYC).", "Our DFT code, r²SCAN single point with density of states (10 atoms, 189 k-points, 1,512-point k-mesh for the density of states, spin-polarised): 14 s on 16 vCPUs (AMD EPYC).", "Our DFT code, r²SCAN+SOC single point with density of states (10 atoms, 189 k-points, 1,512-point k-mesh for the density of states): 52 s on 16 vCPUs (AMD EPYC).", "Together these used 55 vCPU-minutes."]}}